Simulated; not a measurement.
{"formula": "Ti4SnS8", "space_group": "R-3m", "property": "magnetic moments under pressure", "method": {"name": "r²SCAN, from cells of slightly less and more volume with the shape and atoms relaxed, at 0 K", "program": "dft", "known_error": "In our tests of r²SCAN on three strongly magnetic metals, the net moment's fall with pressure was within 12% of the measured one in two of them, but three times too small in YFe₂, and in 29 crystals whose d ln m/d ln V was 1 or more, another meta-GGA found no magnetic order in half, and typically differed by a factor of two in the rest."}, "notes": ["The values leave out spin–orbit coupling.", "The remaining notes are on the crystal's structure and ground state.", "Without a U, r²SCAN can turn an insulating sulfide or selenide with moments into a metal, as r²SCAN did GaV₄S₈ in our tests, though most such metals had no gap in HSE06 either."], "caution": "The crystal's structure or ground state is in some doubt; see the notes after the results.", "structure": {"cell": {"a": 6.872, "c": 20.342}, "sites": [["Ti", "3a", 0, 0, 0], ["Ti", "9e", 0.5, 0, 0], ["Sn", "3b", 0, 0, 0.5], ["S", "6c", 0, 0, 0.2645], ["S", "18h", 0.1664, 0.8336, 0.0709]], "relaxed_in": "r²SCAN", "starting_structure": "a calculated one from the Alexandria database"}, "values": {"log_moment_slope_with_log_volume": 13.4, "hydrostatic_bulk_modulus_GPa": 37.9}, "ground_state": {"method": "r²SCAN", "program": "dft", "energy_above_hull_meV_per_atom": 15, "magnetic_order": "ferromagnetic", "kind_of_order_is_decided_in_this_method": false}, "notes_on_the_results": {"notes": ["With 2% less and more volume (steps of 0.02 in ln V), and the shape and atoms relaxed, in the same magnetic order, the pressure changes by +0.77 and −0.74 GPa, which is a bulk modulus of 37.9 GPa. Each 1% of volume changes a by 0.21% and c by 0.58%.", "The integral of the spin density's size, which is 0.09 μB per atom, changes by −31.24% when squeezed and by +22.33% when stretched, so d ln m/d ln V is 13.39. The net moment changes by −0.345 and +0.203 μB per formula unit.", "The remaining notes are on the crystal's structure and ground state.", "The magnetic order is undecided, since the lowest states are too close to rank with confidence. DFT often gives a metal weak moments that the real one lacks, so this one's may not be real."]}, "run_times": {"this_property": ["r²SCAN relaxation in a fixed cell, 9 runs (13 atoms, 7×7×7 k-mesh, spin-polarised): from 13 s (1 step) to 34 s (3 steps) on 16 vCPUs (AMD EPYC), summing to 3.1 min."]}}